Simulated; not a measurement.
{"formula": "Sm(SeO3)Cl", "space_group": "Pnma", "property": "point defect", "of": {"defect": "S on Cl's site"}, "method": {"name": "DD-RSH-CAM supercell at one k-point, with the atoms held where r²SCAN left them after a search in PBEsol, and corrected for its size", "program": "VASP 6.6.1, with our DFT code for the band gap and the permittivities, and pydefect 0.10.1 for the correction", "known_error": "Four deep acceptors' levels were 0.4 to 1.2 eV deeper than measured."}, "notes": ["Charges from +3 to −1 were calculated, in a supercell of 48 atoms whose images lie 10.2 Å apart. There, at one mean-value k-point, away from Γ, VASP relaxed 20 defect structures with PBEsol, and then, with r²SCAN, the best at each charge that the defect held. A relaxation stops, often at its first step in the second functional, once it is predicted to gain under 4 meV more in the first or 8 meV in the second, and that gain is counted. One that runs out of steps may have up to 50 meV left. The size correction (after Kumagai and Oba) uses a static permittivity of 7.7 to 9.0 by axis.", "VASP then ran DD-RSH-CAM on five of the defect's structures and on the perfect cell, with the atoms held. Those are the states that were stable in r²SCAN or might become so, and the hybrid hasn't tested any other charge. The valence-band top is the perfect cell's highest level, moved by r²SCAN's step from its k-point to the true top, and the gap of 7.9 eV is DD-RSH-CAM's by our DFT code. The 4f electrons of Sm are held in the core, so any band edge, level or trapping that they would bring is left out. DD-RSH-CAM's share of exact exchange falls from 100% at short range to 32% at long range, which is the inverse of the crystal's electronic permittivity, and is half way between at 0.4 Å.", "In our tests on nine oxides of Zn, Cd or main-group metals, DD-RSH-CAM's gap was always wider than the measured one, by 0.7 eV on average. So this gap may be too wide, and levels may lie nearer one edge or both than is given.", "The remaining notes are on the crystal's structure and ground state.", "Sm is calculated as trivalent, with its 4f electrons held in the core, so their moment and levels are left out. Its PAW file is pslibrary's, regenerated with an added f projector that was set by agreement with VASP.", "Sm's empty 4f level may really lie below the conduction band, and narrow the gap.", "The gap in r²SCAN is usually too narrow, unless a real 4f level lies inside it."], "caution": "Some of these results are doubtful; see the notes after them.", "values": {"host_band_gap_eV": 7.94, "stable_charges": [3, 2, 1, 0, -1], "further_charges_may_be_stable": true, "transition_levels": [{"charges": "+3/+2", "above_valence_band_eV": 1.89, "below_conduction_band_eV": 6.04}, {"charges": "+2/+1", "above_valence_band_eV": 2.73, "below_conduction_band_eV": 5.21}, {"charges": "+1/0", "above_valence_band_eV": 3.13, "below_conduction_band_eV": 4.8}, {"charges": "0/-1", "above_valence_band_eV": 3.91, "below_conduction_band_eV": 4.02}]}, "structure": {"cell": {"a": 7.38, "b": 7.104, "c": 8.974}, "sites": [["Sm", "4c", 0.1087, 0.25, 0.0382], ["Se", "4c", 0.213, 0.25, 0.6308], ["Cl", "4c", 0.4438, 0.25, 0.1823], ["O", "4c", 0.2519, 0.25, 0.8145], ["O", "8d", 0.143, 0.5754, 0.0688]], "relaxed_in": "r²SCAN", "starting_structure": "a calculated one from the Materials Project"}, "ground_state": {"method": "r²SCAN", "program": "our DFT code", "energy_above_hull_meV_per_atom": 0, "magnetic_order_without_4f_moments": "none"}, "notes_on_the_results": {"notes": ["As the Fermi level rises through the gap, the defect's charge goes from +3 to +2, then +1, then 0, then −1. (+3/+2) lies 1.89 eV above the valence-band top and 6.04 eV below the conduction-band bottom. (+2/+1) lies 2.73 eV above the valence-band top and 5.21 eV below the conduction-band bottom. (+1/0) lies 3.13 eV above the valence-band top and 4.80 eV below the conduction-band bottom. (0/−1) lies 3.91 eV above the valence-band top and 4.02 eV below the conduction-band bottom.", "Counting from the valence-band top, the study from r²SCAN's energies, in HSE06's gap of 6.0 eV, has (+3/+2) at 0.94 eV; (+2/+1) at 1.82 eV; (+1/0) at 1.85 eV; (0/−1) at 2.59 eV. That puts (+3/+2) 5.10 eV, (+2/+1) 4.22 eV, (+1/0) 4.20 eV and (0/−1) 3.45 eV below HSE06's conduction-band bottom.", "At a charge of −1, it has 2 Sm at 2.65 Å and 2 O at 3.28 to 3.55 Å, where Cl had 2 Sm at 2.79 Å and 2 O at 3.36 Å. At a charge of 0, with one unpaired electron and 91% of the atoms' spin on one S, it has 2 Sm at 2.85 Å, 3 O at 3.23 to 3.52 Å and 1 Se at 3.33 Å, where Cl had 2 Sm at 2.79 Å, 3 O at 3.36 to 3.53 Å and 1 Se at 3.44 Å. At a charge of +1, it has 1 O at 1.64 Å, where Cl had 2 Sm at 2.79 Å and 2 O at 3.36 Å (of which 2 Sm are now 3.16 to 5.37 Å away and 1 O is now 4.91 Å away), and lies 3.0 Å off the site, and one Se atom has moved 0.8 Å away from the defect's site. At a charge of +2, with one unpaired electron and 84% of the atoms' spin on one S and one O, it has 1 O at 1.55 Å, where Cl had 2 Sm at 2.79 Å and 2 O at 3.36 Å (of which 2 Sm are now 3.29 to 4.68 Å away and 1 O is now 4.92 Å away), and lies 2.5 Å off the site, and one Se atom has moved 1.0 Å away from the defect's site. At a charge of +3, it has 2 O at 1.61 to 1.64 Å and 1 Sm at 2.78 Å, where Cl had 2 Sm at 2.79 Å and 2 O at 3.36 Å (of which 1 Sm is now 5.24 Å away and 1 O is now 3.95 Å away), and lies 2.4 Å off the site.", "At a charge of +2, DD-RSH-CAM leaves a force of 2.5 eV/Å, net of any in the perfect cell, on an atom, so that state might gain up to some tenths of an eV by relaxing.", "No charge more positive than +3 was calculated, though it may reach one, so a level may be missing. At a charge of +1, +2 and +3 it has moved so far that it is really an interstitial beside a vacancy. Only the nearest neighbours are listed, so longer bonds may be left out."]}, "run_times": {"this_property": ["Our DFT code, r²SCAN DFPT permittivity and Born charges with their ground state (24 atoms, 24 k-points, 32-point k-mesh for the field's response in a reduced basis): 3.5 min on 16 vCPUs (AMD EPYC).", "Our DFT code, RPA@r²SCAN dielectric matrix at one q-point with its ground state (24 atoms, 2 k-points, 1,963 empty bands, 150 eV screening cutoff): 1.8 min on 16 vCPUs (Intel Xeon).", "Our DFT code, DD-RSH-CAM single point (24 atoms, 3×3×3 k-mesh): 5.8 min on 16 vCPUs (Intel Xeon).", "Our DFT code, DD-RSH-CAM's screened stand-in single point with band energies (24 atoms, 3×3×3 k-mesh, bands at 3 k-points): 6.0 min on 16 vCPUs (Intel Xeon).", "Our DFT code, r²SCAN single point (24 atoms, 24 k-points): 25 s on 4 vCPUs (Intel Xeon).", "Our DFT code, HSE06 single point with band energies (24 atoms, 3×3×3 k-mesh, bands at 3 k-points): 4.9 min on 16 vCPUs (Intel Xeon).", "Our DFT code, r²SCAN single point with band energies (24 atoms, 54 k-points, bands at 4 k-points): 47 s on 4 vCPUs (Intel Xeon).", "Our DFT code, r²SCAN DFPT Γ-point phonons, permittivity and Born charges with their ground state (24 atoms, 24 k-points, 32-point k-mesh for the field's response in a reduced basis): 9.6 min on 16 vCPUs (AMD EPYC).", "pydefect, finite-size charge corrections, 25 runs: 1 to 4 s each on 4 vCPUs (AMD EPYC), summing to 63 s.", "Its runs, timed or not, include those on the perfect crystal, and the semilocal search for the defect's structures."]}}